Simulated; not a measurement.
{"formula": "CuMn3O8", "space_group": "R-3m", "property": "magnetic ground state among collinear orders", "method": {"name": "r²SCAN+U (U = 1.7 eV on Mn)", "program": "dft", "known_error": "On oxides and halides with a U in our tests, it told rightly whether a magnet has a net moment or is an antiferromagnet in 158 of 184, missed measured ordered moments by 0.3 μB on average, and gave an order to 10 of 11 that really have none. Its competing phases and elements may have used any of our builds. Put on one zero, their energies agreed within 0.13 meV per atom in nine of ten, but about one magnetic run in fifty ended in another state."}, "notes": ["The moments are spins alone, and a site's is that within a sphere whose radius is about 0.4 of its atom's shortest bond.", "A label such as O1 counts that element's sites, in the structure's order.", "r²SCAN binds monovalent Cu in oxides too weakly against divalent Cu and the metal, by about 0.1 eV for each Cu atom in our test against measurement. So it makes Cu₂O unstable against CuO and Cu, though the real one is stable."], "caution": "Some of these results are doubtful; see the notes after them.", "structure": {"cell": {"a": 5.687, "c": 14.069}, "sites": [["Cu", "3a", 0, 0, 0], ["Mn", "9d", 0.5, 0, 0.5], ["O", "6c", 0, 0, 0.2357], ["O", "18h", 0.1487, 0.8513, 0.0899]], "relaxed_in": "r²SCAN+U (U = 1.7 eV on Mn)", "starting_structure": "a calculated one from the Alexandria database"}, "values": {"magnetic_order": "antiferromagnetic", "kind_of_order_is_decided_in_this_method": true, "net_moment_μB_per_formula_unit": 0.0, "site_moments_μB": {"Cu": [0.43, -0.43], "Mn": [2.63, -2.63, 2.6, -2.6], "O1": [0.05, -0.05, 0.0], "O2": [0.21, -0.21, 0.09, -0.09, 0.06, -0.06]}, "list_of_orders": [{"order": "parallel spins on Mn with Cu opposed", "energy_meV_per_magnetic_atom": 0}, {"order": "the ground state's order (spins opposed in 1/3 of the Mn–Mn pairs at 2.85 Å, 2/3 at 4.93 Å and 1/3 at 4.96 Å)", "energy_meV_per_magnetic_atom": 7.9}, {"order": "spins opposed in 1/3 of the Mn–Mn pairs at 2.85 Å, 2/3 at 4.93 Å and 2/3 at 4.96 Å", "energy_meV_per_magnetic_atom": 24}, {"order": "spins opposed in 2/3 of the Mn–Mn pairs at 2.85 Å, 2/3 at 4.93 Å and 2/3 at 4.96 Å", "energy_meV_per_magnetic_atom": 28}]}, "ground_state": {"method": "r²SCAN+U", "program": "dft", "energy_above_hull_meV_per_atom": 141}, "notes_on_the_results": {"notes": ["By their coarse meshes of k-points, the list's energies can be several meV off.", "Another structure of this formula, one from the Materials Project in space group R-3m too but with its atoms arranged differently, lies 9 meV per atom below the crystal.", "Spins are opposed in 1/3 of the Mn–Mn pairs at 2.84 Å. The spins form (101) layers 2.3 Å apart, two up and two down.", "This is the lowest state found from 16 collinear starts. The list's distances and energies, per Mn, are from rougher runs with fewer k-points, on the structure relaxed from parallel spins. With the two compared states relaxed and with the full k-points, this state lies 6.2 meV per Mn below the state whose large Mn spins are parallel. The list leaves out further states, from +29 up.", "In its magnetic order, a distortion strains the crystal by up to 1.2% and shifts atoms by up to 0.05 Å, which is averaged out in the structure that is given. Before that averaging, Mn has 6 O (2 at 1.89, 2 at 1.90 and 2 at 1.91 Å).", "The electrons with a U may settle in several states, and this is the lowest that a search found in this cell.", "The crystal comes out as a metal with its U, which suits insulators: a U favours moments, and an order of charges or orbitals that would open a gap can be missed."]}}